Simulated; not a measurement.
{"formula": "YCo3B2", "space_group": "P6/mmm", "property": "sound speeds, the Debye temperature, and rough estimates of the thermal conductivity", "method": {"name": "Christoffel's equation for sound, starting from the crystal as relaxed in MS2", "program": "VASP 6.6.1", "run_in": "MS2", "by_quantity": ["Debye temperature, longitudinal speed of sound, transverse speed of sound: MS2, from the elastic constants"], "in_general": "The elastic constants, from strained cells in the ground state's own method, give the speeds and the Debye temperature. Cahill's model gives the conductivity of a glass, and Slack's formula a rough one for the crystal, with no scattering calculated and the anharmonicity guessed from Poisson's ratio. In our test on 51 measured crystals, with r²SCAN's elastic constants, Slack's was typically off by a factor of 2.6, either way. The ground state's own program gives the stresses. Our own scripts fit the elastic constants to them, and apply the published formulas.", "caveats": ["In our tests on magnetic metals, MS2's runs in VASP on one structure settled in states up to 0.17 eV per atom apart."]}, "values": {"longitudinal_sound_speed_of_a_polycrystal_in_km/s": 7.25, "shear_sound_speed_of_a_polycrystal_in_km/s": 4.38, "Debye_mean_of_the_sound_speeds_in_km/s": 4.84, "highest_sound_speed_in_any_direction_in_km/s": 7.39, "lowest_sound_speed_in_any_direction_in_km/s": 4.0, "acoustic_impedance_of_a_polycrystal_in_MRayl": 53.7, "Debye_temperature_from_the_elastic_constants_in_K": 653, "least_lattice_thermal_conductivity_at_300_K_by_Cahill's_model_in_W/(m_K)": 1.42, "lattice_thermal_conductivity_at_300_K_by_Slack's_formula_in_W/(m_K)": null}, "structure": {"cell": {"a": 5.032, "c": 2.938}, "sites": [["Y", "1a", 0, 0, 0], ["Co", "3g", 0.5, 0, 0.5], ["B", "2c", "1/3", "2/3", 0]], "relaxed_in": "MS2", "starting_structure": "a measured one from the Crystallography Open Database"}, "notes_on_the_results": {"notes": ["Sound, from the elastic constants by VASP's MS2: in a polycrystal 7.25 km/s lengthwise and 4.38 in shear, from a bulk modulus of 200 GPa, a shear modulus of 142 GPa and a density of 7.41 g/cm³. Its acoustic impedance is 53.7 MRayl.", "The three waves' speeds in km/s are 7.33, 4.55 and 4.52 along a; 6.67, 4.52 and 4.52 along c. Over all directions they range from 4.00 to 7.39.", "Debye temperature: 653 K, from a mean speed of 4.84 km/s, which is over the single crystal's directions and weights the slowest waves most.", "Cahill's model gives 1.42 W/(m K) at 300 K for the conductivity that its lattice would have as a glass, which is roughly the least that it could have.", "In MS2 it is a metal, whose electrons carry and scatter heat, so Slack's estimate is left out."]}, "run_times": {"this_calculation": ["The learned potential PET-OMat, finite-difference Hessian to precondition DFT's relaxation, 7 runs (12 atoms): 12 to 13 s each on 4 vCPUs (AMD EPYC), summing to 86 s.", "VASP, MS2 relaxation in a fixed cell for the elastic constants, 7 runs (12 atoms, 1,680 k-points, spin-polarised): from 47 min (2 steps) to 3.5 h (3 steps) on 32 vCPUs (AMD EPYC), summing to 13 h.", "Together these used 426 vCPU-hours."]}}